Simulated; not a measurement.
{"material": "amorphous SiO₂/largely crystalline HfO₂ with an oxide layer of 50% Hg and 50% La", "family": "dipole layers between amorphous silica and largely crystalline hafnia", "design": {"dopant": "La", "codopant": "Hg", "share": 50}, "added_cations_1e14_per_cm2": {"Hg": 3.63, "La": 3.63}, "method": "Learned potentials made this structure. NEP89 quenched the two films, and PET-MAD relaxed them, and then, with every mass set to 25 u, melted the middle of the stack at 5000 K, held it at 3200 K for 4.5 ps, cooled it to 1400 K in 9 ps and then to 100 K, and relaxed it. r²SCAN at 500 eV (PAW, Γ point, dipole correction) then relaxed it for up to 12 steps, towards 0.12 eV/Å. Atoms tagged 0 stayed where the potentials put them, and those tagged 2 moved as one body. The undoped stacks' and crystalline oxides' values were calculated beforehand in the DFT code, with the same PAW files. A threshold shift is the vacuum step of a blank, which is the same stack with a layer of HfO₂, less this stack's.", "check_against_measurements": "This method missed its check: for six elements, differences between mean shifts were 0.32 V off, where 0.25 was allowed and predicting no change gives 0.44. That supports a large change's direction, and not its size. The other quantities are unchecked. No measured shift was compared for Hg.", "limits": "There is no silicon channel, gate metal or fixed charge, and the layer was put at the interface by hand. The potentials have no explicit long-range electrostatics. PET-MAD's energies favour large dipoles more than r²SCAN's do, so it probably exaggerates differences between layers. The slab's free faces can set its gap. The melt's height is fixed by an assumed volume for each oxide, which the added thickness mostly repeats.", "note": "This is one small glass. Its step scatters from glass to glass by 0.6 to 1.2 V, depending on the layer, so only the mean of many is a prediction. A state's shares are as the DFT code divides it among the atoms, and another division would give other shares.", "zero_of_the_shifts": "The blank only adds HfO₂ to HfO₂, which should shift nothing, yet its vacuum step lies 0.26 ± 0.05 V from that of the stack with no layer, for an unknown cause. So the zero of these shifts is unsure by about that much, and those from the blank were mostly more negative than the measured ones.", "r2SCAN": {"vacuum_step_hafnia_less_silica_eV": -1.177, "slab_gap_eV": 2.456, "highest_filled_state_shares": {"O": 0.85, "Si": 0.02, "Hf": 0.0, "La": 0.02, "Hg": 0.11}, "lowest_empty_state_shares": {"O": 0.51, "Si": 0.01, "Hf": 0.03, "La": 0.02, "Hg": 0.42}, "threshold_shift_V": 0.179, "largest_force_left_eV_per_angstrom": 0.094, "dopants": {"Hg": {"effective_coordination_number": 2.63, "oxygen_bond_angstrom": 2.081, "share_of_its_oxygens_on_Si": 0.6, "share_of_its_oxygens_on_Hf": 0.4}, "La": {"effective_coordination_number": 5.3, "oxygen_bond_angstrom": 2.397, "share_of_its_oxygens_on_Si": 0.46, "share_of_its_oxygens_on_Hf": 0.62}}, "Si_O_Si_bridges": 42, "oxygens_on_one_Si": 12, "O_O_bonds": 0}, "structure_from_the_learned_potentials": {"cell_angstrom": [10.5, 10.5, 29.0], "elements": "O O Si Si Si Si O Si O O O Si O O O O O O O O Si Si Si Si O O O O O O O Si O O O O O O Si O Si O O O Si Si Si Si O O Si Si Si O O O Si O O O O O O Si Si Si O O O O O O Hf O O O Hf O Hf O O Hf Hf O Hf O O O O Hf O Hf Hf O O O O O O O O O O O O O O O O Hf O O Hf Hf O Hf O O O O Hf Hf Hf O Hf Hf Hf Hf O O O O O O Hf O O O O Hf Hf O O Hf La O O Hg O O O Hg La O Hg O O La O La Hg O", "tags": "010000111110011101010010010000100010011011011011111011111011000100110000112111222221222122211122112221212111111212222112121212211211222112112121111111111111111111", "positions_angstrom": [[1.488, 1.186, 6.82], [3.576, 1.298, 9.912], [5.208, 3.607, 6.164], [2.001, 6.512, 8.384], [0.108, 1.765, 7.514], [2.524, 10.424, 6.594], [0.286, 4.993, 11.601], [7.76, 1.143, 11.474], [1.473, 2.299, 11.34], [4.007, 5.476, 18.149], [6.952, 0.108, 12.403], [10.142, 4.735, 7.814], [2.964, 9.984, 8.112], [5.461, 3.456, 16.688], [5.269, 9.637, 9.806], [1.315, 0.028, 10.754], [0.076, 7.246, 5.02], [1.561, 8.087, 15.749], [6.92, 10.474, 6.032], [8.888, 8.902, 15.243], [5.449, 0.636, 6.366], [6.545, 5.991, 6.305], [3.646, 6.212, 10.744], [3.738, 6.014, 6.028], [5.057, 3.62, 7.78], [6.619, 3.944, 9.893], [7.717, 6.801, 5.549], [5.443, 2.107, 5.687], [2.614, 6.814, 5.196], [1.752, 9.341, 5.662], [2.432, 6.941, 9.87], [5.653, 4.68, 8.843], [9.348, 0.839, 7.005], [1.266, 7.563, 7.388], [7.443, 8.705, 10.691], [9.539, 5.99, 6.993], [3.376, 6.123, 7.614], [4.594, 7.275, 11.406], [9.421, 5.448, 10.839], [9.103, 8.836, 6.135], [9.325, 9.974, 14.081], [0.078, 1.746, 9.119], [10.342, 3.314, 7.034], [8.192, 4.897, 11.722], [6.836, 4.046, 11.504], [9.23, 7.217, 5.949], [2.56, 1.066, 11.17], [8.372, 8.148, 11.927], [4.45, 5.23, 9.759], [9.335, 4.826, 9.306], [0.288, 1.329, 10.664], [4.172, 0.146, 8.991], [1.465, 5.296, 12.655], [9.294, 7.06, 11.126], [9.386, 9.255, 12.626], [3.095, 8.598, 13.648], [2.34, 7.429, 14.467], [7.96, 9.428, 8.229], [9.412, 1.238, 11.476], [7.385, 0.777, 9.933], [6.523, 4.466, 5.738], [3.907, 4.44, 5.601], [3.986, 0.092, 5.846], [6.982, 9.751, 9.544], [1.427, 7.761, 5.772], [8.323, 10.082, 6.803], [5.649, 4.524, 12.425], [2.904, 5.323, 11.908], [5.176, 6.732, 5.838], [1.083, 5.178, 8.424], [6.45, 5.825, 7.956], [5.37, 0.556, 7.985], [7.618, 1.206, 19.799], [7.467, 0.289, 17.995], [7.552, 4.136, 22.158], [1.75, 4.096, 13.76], [5.881, 9.444, 17.709], [1.674, 7.831, 18.867], [7.553, 7.917, 23.537], [0.558, 6.67, 21.955], [4.053, 4.142, 22.167], [5.804, 5.252, 22.441], [4.051, 7.92, 23.542], [3.408, 6.349, 14.958], [5.803, 0.008, 22.449], [0.553, 4.141, 22.167], [9.303, 1.371, 23.929], [8.407, 0.824, 14.489], [2.302, 1.376, 23.937], [4.053, 2.672, 23.561], [5.803, 1.373, 23.927], [0.611, 0.934, 19.788], [7.47, 7.014, 19.43], [0.612, 10.379, 18.072], [2.303, 9.068, 23.974], [2.303, 3.82, 23.98], [7.283, 3.078, 19.219], [6.488, 5.931, 15.107], [9.299, 3.816, 23.979], [0.556, 9.395, 22.157], [4.045, 1.423, 21.974], [7.182, 7.842, 17.357], [2.301, 6.626, 23.92], [0.495, 5.013, 18.339], [7.551, 1.418, 21.972], [9.279, 0.18, 20.385], [1.976, 2.399, 19.436], [5.932, 5.678, 20.138], [7.628, 5.357, 18.086], [3.91, 1.943, 16.497], [5.901, 9.299, 15.583], [4.041, 6.671, 21.956], [2.465, 4.225, 18.626], [0.555, 7.918, 23.542], [5.805, 9.064, 23.969], [2.303, 0.014, 22.454], [7.553, 9.391, 22.15], [4.313, 3.243, 19.379], [5.785, 0.524, 20.341], [4.051, 9.395, 22.157], [3.946, 1.35, 19.857], [0.553, 2.671, 23.561], [0.423, 6.597, 19.786], [9.304, 6.621, 23.909], [2.092, 9.154, 17.28], [9.303, 5.252, 22.441], [2.302, 5.258, 22.446], [5.728, 4.369, 18.47], [4.66, 0.82, 18.015], [5.806, 3.818, 23.98], [9.301, 5.175, 20.311], [2.416, 0.029, 20.31], [5.801, 6.624, 23.907], [0.555, 1.423, 21.974], [7.553, 2.669, 23.557], [2.222, 5.465, 20.307], [2.54, 3.339, 16.77], [9.302, 9.061, 23.967], [9.302, 7.695, 19.544], [9.127, 4.089, 18.674], [9.304, 0.008, 22.45], [0.182, 0.146, 14.673], [7.551, 6.664, 21.953], [7.174, 7.855, 15.304], [5.094, 9.069, 12.472], [2.662, 0.358, 16.265], [6.061, 8.431, 19.513], [6.403, 1.312, 14.369], [1.209, 6.672, 13.496], [7.338, 7.788, 13.144], [9.676, 2.145, 18.843], [2.186, 0.172, 13.998], [9.421, 0.778, 16.74], [4.51, 1.997, 14.595], [0.419, 3.813, 15.211], [9.316, 3.403, 16.453], [3.511, 0.581, 12.351], [4.504, 4.577, 14.341], [7.242, 2.557, 12.002], [3.939, 7.28, 19.689], [7.83, 4.57, 15.601], [3.982, 8.732, 17.768]]}, "structure_after_r2SCAN": {"cell_angstrom": [10.5, 10.5, 29.0], "elements": "O O Si Si Si Si O Si O O O Si O O O O O O O O Si Si Si Si O O O O O O O Si O O O O O O Si O Si O O O Si Si Si Si O O Si Si Si O O O Si O O O O O O Si Si Si O O O O O O Hf O O O Hf O Hf O O Hf Hf O Hf O O O O Hf O Hf Hf O O O O O O O O O O O O O O O O Hf O O Hf Hf O Hf O O O O Hf Hf Hf O Hf Hf Hf Hf O O O O O O Hf O O O O Hf Hf O O Hf La O O Hg O O O Hg La O Hg O O La O La Hg O", "tags": "010000111110011101010010010000100010011011011011111011111011000100110000112111222221222122211122112221212111111212222112121212211211222112112121111111111111111111", "positions_angstrom": [[1.488, 1.186, 6.82], [3.555, 1.281, 9.916], [5.208, 3.607, 6.164], [2.001, 6.512, 8.384], [0.108, 1.765, 7.514], [2.524, 10.424, 6.594], [0.352, 4.88, 11.564], [7.756, 1.076, 11.472], [1.474, 2.198, 11.376], [4.28, 5.07, 18.061], [7.028, -0.014, 12.394], [10.142, 4.735, 7.814], [2.964, 9.984, 8.112], [5.74, 3.073, 16.604], [5.265, 9.62, 9.792], [1.272, -0.038, 10.686], [0.076, 7.246, 5.02], [1.678, 7.795, 15.786], [6.92, 10.474, 6.032], [9.041, 8.618, 15.115], [5.449, 0.636, 6.366], [6.545, 5.991, 6.305], [3.659, 6.194, 10.71], [3.738, 6.014, 6.028], [5.057, 3.62, 7.78], [6.642, 3.953, 9.881], [7.717, 6.801, 5.549], [5.443, 2.107, 5.687], [2.614, 6.814, 5.196], [1.752, 9.341, 5.662], [2.432, 6.935, 9.87], [5.653, 4.68, 8.843], [9.348, 0.839, 7.005], [1.266, 7.563, 7.388], [7.445, 8.614, 10.631], [9.539, 5.99, 6.993], [3.376, 6.123, 7.614], [4.663, 7.252, 11.292], [9.466, 5.313, 10.827], [9.103, 8.836, 6.135], [9.45, 9.742, 13.995], [0.079, 1.747, 9.121], [10.342, 3.314, 7.034], [8.29, 4.702, 11.738], [6.862, 3.978, 11.493], [9.23, 7.217, 5.949], [2.533, 0.953, 11.149], [8.393, 8.025, 11.831], [4.423, 5.181, 9.731], [9.343, 4.74, 9.287], [0.276, 1.286, 10.654], [4.172, 0.146, 8.991], [1.538, 5.132, 12.625], [9.294, 6.921, 11.046], [9.438, 9.116, 12.501], [3.171, 8.329, 13.653], [2.425, 7.161, 14.476], [7.96, 9.428, 8.229], [9.403, 1.229, 11.48], [7.383, 0.727, 9.934], [6.523, 4.466, 5.738], [3.907, 4.44, 5.601], [3.986, 0.092, 5.846], [6.97, 9.71, 9.534], [1.427, 7.761, 5.772], [8.323, 10.082, 6.803], [5.686, 4.534, 12.384], [2.956, 5.3, 11.878], [5.176, 6.732, 5.838], [1.083, 5.178, 8.424], [6.45, 5.825, 7.956], [5.37, 0.556, 7.985], [7.898, 0.813, 19.729], [7.727, -0.099, 17.932], [7.836, 3.71, 22.076], [1.896, 3.879, 13.652], [6.126, 9.07, 17.658], [1.944, 7.44, 18.846], [7.837, 7.491, 23.455], [0.842, 6.245, 21.874], [4.337, 3.716, 22.086], [6.087, 4.827, 22.36], [4.335, 7.494, 23.461], [3.491, 6.063, 14.948], [6.087, -0.417, 22.368], [0.837, 3.715, 22.086], [9.586, 0.946, 23.848], [8.56, 0.576, 14.492], [2.586, 0.95, 23.856], [4.336, 2.246, 23.479], [6.087, 0.948, 23.846], [0.882, 0.551, 19.723], [7.742, 6.621, 19.298], [0.841, 9.994, 18.026], [2.587, 8.643, 23.892], [2.587, 3.395, 23.899], [7.553, 2.684, 19.143], [6.714, 5.585, 15.008], [9.583, 3.391, 23.897], [0.84, 8.969, 22.076], [4.329, 0.997, 21.893], [7.44, 7.464, 17.257], [2.585, 6.2, 23.839], [0.766, 4.621, 18.247], [7.835, 0.993, 21.89], [9.555, -0.219, 20.31], [2.262, 1.991, 19.332], [6.216, 5.283, 20.04], [7.899, 4.959, 17.98], [4.156, 1.595, 16.451], [6.076, 8.952, 15.535], [4.325, 6.245, 21.875], [2.729, 3.831, 18.541], [0.839, 7.493, 23.46], [6.089, 8.638, 23.887], [2.587, -0.412, 22.373], [7.837, 8.965, 22.069], [4.58, 2.836, 19.283], [6.065, 0.114, 20.258], [4.335, 8.97, 22.076], [4.225, 0.947, 19.78], [0.837, 2.246, 23.48], [0.692, 6.177, 19.707], [9.588, 6.196, 23.828], [2.337, 8.792, 17.298], [9.587, 4.826, 22.36], [2.586, 4.833, 22.364], [6.006, 3.964, 18.401], [4.936, 0.434, 17.938], [6.09, 3.392, 23.898], [9.591, 4.742, 20.233], [2.693, -0.375, 20.222], [6.085, 6.198, 23.826], [0.838, 0.998, 21.893], [7.837, 2.244, 23.476], [2.495, 5.043, 20.226], [2.794, 3.001, 16.659], [9.586, 8.636, 23.886], [9.575, 7.273, 19.444], [9.393, 3.695, 18.577], [9.588, -0.418, 22.369], [0.324, -0.125, 14.568], [7.835, 6.239, 21.872], [7.36, 7.532, 15.207], [5.154, 8.953, 12.487], [2.898, 0.006, 16.248], [6.339, 8.033, 19.435], [6.584, 1.066, 14.452], [1.237, 6.434, 13.561], [7.396, 7.62, 13.059], [9.942, 1.76, 18.784], [2.385, -0.048, 14.057], [9.659, 0.4, 16.688], [4.655, 1.688, 14.533], [0.618, 3.476, 15.114], [9.546, 3.043, 16.375], [3.492, 0.376, 12.279], [4.623, 4.312, 14.329], [7.138, 2.457, 11.991], [4.22, 6.86, 19.609], [8.042, 4.208, 15.527], [4.234, 8.37, 17.741]]}, "run_times": ["melt and quench of 2 cells with the learned potential PET-MAD, 64 runs (162 atoms): 2,483 to 5,645 s each on 4 vCPUs (AMD EPYC, Intel Xeon).", "r²SCAN relaxation, 117 runs (162 atoms): 129 to 1,489 s each on 16 vCPUs (AMD EPYC, Intel Xeon).", "HSE06 single point, 3 runs (162 atoms): 426 to 849 s each on 16 vCPUs (AMD EPYC, Intel Xeon)."]}